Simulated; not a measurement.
{"material": "amorphous Si₃₄Ti₇Te₅₉ oxide", "nominal_atomic_percent": {"O": 66.67, "Si": 11.33, "Te": 19.67, "Ti": 2.33}, "how_its_cells_were_made": "The learned potential PET-MAD-S 1.6 cooled 6 melts of about 100 atoms (starting temperature 3500 to 3900 K) at 77 to 85 K/ps, with its pressure corrected to DFT's, to 45% of their starting temperature, and then to 300 K in a few ps. VASP, in r²SCAN+rVV10 without spin, then relaxed each glass's atoms and volume at 0 K. Springs kept the hot anions from pairing. So fast a quench leaves more disorder than a real glass has, and the composition may really crystallise or unmix.", "cell": "Number 4 of 6. One cell's values scatter about the glass's.", "atoms_in_the_cell": {"O": 66, "Si": 11, "Te": 20, "Ti": 2}, "structure": {"method": "A learned potential's quench, last relaxed in r²SCAN+rVV10 by our DFT code.", "cubic_cell_side_angstrom": 11.354, "positions_angstrom": {"O": [[2.56, 1.63, 9.33], [1.75, 11.32, 4.27], [5.9, 7.72, 8.15], [11.34, 10.68, 0.53], [8.57, 0.17, 10.21], [4.01, 10.02, 3.83], [3.03, 4.86, 3.18], [5.79, 4.35, 0.49], [11.16, 0.69, 9.52], [1.52, 2.71, 2.22], [5.13, 6.43, 2.01], [6.07, 9.74, 9.9], [3.72, 0.3, 5.9], [10.91, 3.41, 9.4], [0.59, 8.26, 1.62], [1.4, 6.46, 4.92], [10.88, 6.08, 0.7], [2.06, 6.71, 8.21], [0.2, 9.53, 5.59], [2.23, 6.29, 1.1], [10.88, 6.15, 8.86], [6.18, 10.41, 5.47], [11.12, 10.22, 3.09], [4.76, 3.28, 9.71], [2.72, 3.09, 0.06], [7.7, 0.65, 7.53], [1.0, 7.6, 10.47], [5.04, 1.76, 0.73], [10.19, 5.48, 5.73], [3.81, 8.64, 9.94], [10.1, 10.61, 7.46], [1.49, 10.79, 7.47], [4.08, 5.4, 7.15], [3.58, 1.07, 2.67], [10.3, 2.49, 2.6], [7.78, 6.06, 3.9], [4.92, 3.66, 5.02], [4.24, 6.43, 4.73], [10.25, 2.71, 6.73], [4.3, 6.11, 9.67], [7.39, 1.84, 4.43], [0.54, 3.0, 4.64], [7.7, 9.57, 7.85], [8.93, 8.21, 2.75], [4.0, 2.41, 7.31], [2.04, 10.48, 10.22], [7.09, 5.96, 6.63], [8.39, 8.31, 5.55], [6.74, 3.4, 7.14], [8.47, 4.05, 1.41], [1.38, 1.9, 6.74], [2.49, 4.32, 9.06], [9.03, 4.63, 7.84], [7.56, 6.4, 1.13], [9.15, 8.08, 11.27], [7.53, 6.54, 9.62], [9.91, 2.21, 0.09], [8.22, 10.68, 3.28], [6.77, 9.38, 1.26], [5.96, 0.97, 9.66], [7.93, 1.5, 1.66], [2.19, 10.33, 1.92], [10.81, 0.66, 5.15], [11.32, 4.9, 3.04], [0.21, 8.54, 8.08], [4.08, 10.87, 8.26]], "Si": [[0.64, 9.84, 1.76], [9.14, 2.58, 1.49], [2.92, 11.06, 3.19], [3.16, 3.06, 9.84], [0.27, 10.75, 4.52], [0.28, 3.3, 3.09], [0.2, 9.89, 7.21], [0.72, 7.27, 8.92], [3.27, 5.66, 8.52], [0.86, 7.0, 0.61], [0.06, 2.02, 5.83]], "Te": [[9.63, 1.83, 9.59], [3.45, 2.86, 1.83], [10.99, 4.43, 7.79], [3.37, 4.9, 5.4], [3.4, 6.67, 2.76], [7.46, 7.91, 3.98], [9.08, 6.2, 11.21], [5.51, 2.24, 6.22], [6.67, 5.0, 2.06], [4.43, 9.93, 5.75], [7.79, 7.33, 7.88], [8.12, 4.44, 6.15], [6.91, 0.65, 3.11], [6.13, 2.61, 10.82], [8.57, 9.53, 1.35], [11.04, 6.36, 4.28], [4.17, 10.52, 10.09], [8.44, 10.62, 6.43], [1.12, 0.58, 10.9], [5.46, 7.59, 10.08]], "Ti": [[7.2, 11.07, 9.17], [2.71, 0.87, 7.48]]}}, "density": {"method": "The volume that VASP's r²SCAN+rVV10 gave after the learned potential's quench.", "known_error": "It was 4% from the measured density (root mean square) in 45 oxide glasses and dense films.", "g_per_cm3": 4.55}, "thermal_conductivity": {"method": "Calculated by the harmonic theory of Allen and Feldman, in r²SCAN+rVV10 without spin, by our plane-wave PAW DFT code. That relaxed the cell's atoms again at its volume, to 0.003 eV/Å, and found its force constants by perturbation theory, at 500 eV and Γ. They were interpolated to 4×4×4 wavevectors, with the long-ranged forces of the Born charges. A mode's diffusivity sums its couplings to the others by the heat flux, and we gave that sum's delta function a Gaussian's standard deviation of 1.1 meV, which is four spacings of the lower half of the modes. The modes have Bose–Einstein statistics, and the structure is frozen at every temperature. Anharmonicity, the long free paths of sound waves, any electrons' heat and a film's interfaces are left out.", "known_error": "It usually reads low, and it failed its check on films. For about 55 bulk oxide glasses at room temperature, it gave a median 0.8 of the measured value, and 0.65 to 1.1 for eight in ten. About a quarter of those were measured as diffusivities, which we multiplied by our own heat capacities. For 19 oxide and nitride films the median was 0.8 too, but that range was 0.5 to 1.6, and it predicted the changes between one laboratory's films no better than assuming none. In–Zn and In–Ga–Zn oxides read 0.45 to 0.75, and no oxide of Hf or Zr could be checked. Other temperatures are nearly unchecked, and the cold values can be much lower still, as Si₃N₄'s was at 100 K.", "at_300_k_w_per_m_k": 0.588, "along_x_y_and_z_at_300_k_w_per_m_k": [0.523, 0.579, 0.662], "by_temperature_w_per_m_k": {"100 K": 0.331, "150 K": 0.433, "200 K": 0.503, "250 K": 0.552, "300 K": 0.588, "400 K": 0.635, "500 K": 0.662, "600 K": 0.679}}, "dielectric_response": {"method": "Perturbation theory in r²SCAN+rVV10 by our DFT code, on a shifted 2×2×2 mesh, with the ions' part from the harmonic modes at Γ. One soft mode can dominate that part in a cell.", "known_error": "These weren't themselves checked against measurements. In 356 oxide cells both constants were a median 2% above those of a method in VASP, whose static constant erred by about 25% against measured oxides. That one was 1.6 to 1.8 times too high for five of nine films with much La or Zr, and only 0.4 to 0.6 of the four highest measured constants, those of Nb₂O₅, SrTa₂O₆, LaLuO₃ and a bismuth borate.", "electronic_dielectric_constant": 3.8, "static_dielectric_constant": 14.1, "mean_born_charges_e": {"O": -2.03, "Si": 3.75, "Te": 4.16, "Ti": 4.83}}, "run_times": ["r²SCAN+rVV10 relaxation, perturbation theory with a field and Allen–Feldman sums in our DFT code (99 atoms): 637 s on 16 vCPUs (AMD EPYC)."]}